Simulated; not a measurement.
{"material": "amorphous SiO₂/largely crystalline HfO₂ with an oxide layer of 75% Ge and 25% Pm", "family": "dipole layers between amorphous silica and largely crystalline hafnia", "design": {"dopant": "Ge", "codopant": "Pm", "share": 25}, "added_cations_1e14_per_cm2": {"Ge": 5.44, "Pm": 1.81}, "method": "Learned potentials made this structure. NEP89 quenched the two films, and PET-MAD relaxed them, and then, with every mass set to 25 u, melted the middle of the stack at 5000 K, held it at 3200 K for 4.5 ps, cooled it to 1400 K in 9 ps and then to 100 K, and relaxed it. r²SCAN in our DFT code at 500 eV (PAW, Γ point, dipole correction) then relaxed it for up to 12 steps, towards 0.12 eV/Å. Atoms tagged 0 stayed where the potentials put them, and those tagged 2 moved as one body. The undoped stacks' and crystalline oxides' values were calculated beforehand in our DFT code, with the same PAW files. A threshold shift is the vacuum step of a blank, which is the same stack with a layer of HfO₂, less this stack's. The learned potential is poor for open 4f shells, so it melted La in place of Pm, and only the DFT relaxation tells the two apart. There Pm is trivalent, with its 4f electrons held in the core, so their levels are left out of the gap.", "check_against_measurements": "This method missed its check: for six elements, differences between mean shifts were 0.32 V off, where 0.25 was allowed and predicting no change gives 0.44. That supports a large change's direction, and not its size. The other quantities are unchecked. No measured shift was compared for Ge. No measured shift was compared for Pm.", "limits": "There is no silicon channel, gate metal or fixed charge, and the layer was put at the interface by hand. The potentials have no explicit long-range electrostatics. PET-MAD's energies favour large dipoles more than r²SCAN's do, so it probably exaggerates differences between layers. The slab's free faces can set its gap. The melt's height is fixed by an assumed volume for each oxide, which the added thickness mostly repeats.", "note": "This is one small glass. Its step scatters from glass to glass by 0.6 to 1.2 V, depending on the layer, so only the mean of many is a prediction. A state's shares are as our DFT code divides it among the atoms, and another division would give other shares.", "caution": "Some of these results are doubtful; see the notes after them.", "zero_of_the_shifts": "The blank only adds HfO₂ to HfO₂, which should shift nothing, yet its vacuum step lies 0.26 ± 0.05 V from that of the stack with no layer, for an unknown cause. So the zero of these shifts is unsure by about that much, and those from the blank were mostly more negative than the measured ones. This layer's mean shift is negative from the blank and positive from the stack with no layer, so the calculation doesn't show which way it moves a threshold.", "threshold_shift_of_all_cells_V": {"mean": -0.128, "standard_error": 0.075, "cells": 126, "mean_from_the_stack_with_no_layer": 0.147}, "r2SCAN": {"vacuum_step_hafnia_less_silica_eV": -1.669, "slab_gap_eV": 4.111, "highest_filled_state_shares": {"O": 0.93, "Si": 0.0, "Hf": 0.04, "Ge": 0.0, "Pm": 0.02}, "lowest_empty_state_shares": {"O": 0.54, "Si": 0.01, "Hf": 0.25, "Ge": 0.18, "Pm": 0.02}, "threshold_shift_V": 0.299, "largest_force_left_eV_per_angstrom": 0.076, "dopants": {"Ge": {"effective_coordination_number": 4.12, "oxygen_bond_angstrom": 1.769, "share_of_its_oxygens_on_Si": 0.25, "share_of_its_oxygens_on_Hf": 0.45}, "Pm": {"effective_coordination_number": 3.69, "oxygen_bond_angstrom": 2.287, "share_of_its_oxygens_on_Si": 0.22, "share_of_its_oxygens_on_Hf": 0.56}}, "Si_O_Si_bridges": 45, "oxygens_on_one_Si": 6, "O_O_bonds": 0}, "structure_from_the_learned_potentials": {"cell_angstrom": [10.5, 10.5, 29.0], "elements": "O O Si O O O O Si Si O O Si O O O Si O O Si Si Si O O Si O O O Si O O Si Si O O O O O Si Si O O O Si Si O O Si O O Si O O O O O O O O O Si O Si Si O O O O Si Si O O Si Hf O O O Hf Hf O O O Hf O Hf O Hf Hf O O Hf Hf O O O O Hf O O O O Hf Hf O Hf Hf O O O O O O O O O Hf Hf Hf Hf O O O O O Hf O O Hf O O O O Hf O O O Hf Hf O O O Hf O O O O O O Ge O O O O O Ge Pm O O O Ge Ge O O O Ge Pm Ge O", "tags": "10001011101011000110110111110011001110110101000100010101111001010000100011221212111121222222212221121212211211221112122212211111111212221122122111111111111111111111111", "positions_angstrom": [[9.415, 1.731, 11.084], [0.514, 7.755, 7.92], [7.578, 5.099, 5.958], [5.448, 2.96, 7.312], [10.443, 9.895, 10.498], [6.96, 9.418, 5.741], [7.209, 1.668, 12.776], [5.837, 2.315, 13.367], [2.565, 0.603, 9.324], [1.35, 4.02, 5.374], [8.985, 10.199, 12.732], [0.034, 3.964, 6.358], [1.209, 1.488, 9.503], [1.005, 9.488, 12.765], [3.249, 5.728, 5.604], [6.077, 6.374, 8.212], [7.47, 6.648, 5.384], [10.063, 6.098, 9.855], [10.253, 0.906, 9.941], [3.808, 7.034, 6.368], [5.42, 3.21, 10.774], [6.33, 4.436, 11.273], [5.039, 7.69, 5.539], [4.284, 10.332, 14.106], [4.035, 5.807, 11.234], [7.572, 10.489, 10.644], [6.163, 1.973, 10.064], [5.686, 5.956, 11.277], [6.71, 7.757, 7.645], [0.316, 5.029, 7.55], [6.356, 0.406, 9.666], [10.129, 9.309, 11.974], [4.504, 6.445, 7.742], [2.979, 3.756, 7.445], [5.048, 9.409, 15.245], [2.964, 0.231, 10.849], [8.936, 3.868, 14.688], [4.164, 3.02, 8.269], [10.353, 6.382, 11.445], [4.946, 1.299, 14.274], [4.05, 3.232, 5.121], [2.099, 6.208, 9.225], [5.555, 2.891, 5.706], [8.248, 0.844, 11.847], [9.461, 0.794, 8.552], [3.743, 1.508, 8.678], [9.966, 0.881, 7.022], [5.212, 9.836, 10.073], [0.534, 10.145, 6.71], [2.902, 4.169, 5.854], [2.411, 9.718, 8.449], [6.157, 6.489, 9.808], [6.595, 4.036, 5.194], [4.785, 2.639, 12.163], [0.008, 2.388, 6.746], [4.537, 9.636, 12.665], [6.183, 6.766, 12.56], [3.296, 8.154, 10.743], [9.65, 7.789, 11.855], [0.559, 6.25, 8.56], [9.084, 4.483, 5.792], [4.012, 9.531, 11.114], [1.488, 8.949, 7.364], [4.402, 3.783, 9.659], [8.576, 0.774, 6.212], [6.12, 1.372, 5.531], [6.996, 5.216, 7.493], [7.029, 0.372, 6.467], [2.745, 6.624, 10.68], [2.605, 8.134, 6.478], [6.599, 0.377, 8.091], [6.583, 7.89, 6.02], [1.782, 2.041, 18.379], [0.346, 1.999, 20.016], [6.58, 5.498, 23.871], [1.661, 0.25, 22.065], [4.5, 3.695, 19.722], [2.772, 8.997, 22.347], [0.052, 7.712, 17.747], [9.438, 3.748, 21.866], [8.303, 5.404, 20.217], [1.905, 5.35, 18.56], [0.198, 9.282, 15.514], [9.747, 3.718, 19.776], [4.138, 2.0, 23.835], [1.736, 9.004, 18.532], [0.186, 0.247, 23.452], [4.191, 0.251, 21.871], [9.386, 2.0, 23.826], [2.775, 2.0, 22.356], [8.022, 5.497, 22.343], [9.385, 5.503, 23.822], [6.581, 8.993, 23.871], [5.879, 3.655, 18.227], [1.329, 1.998, 23.879], [5.436, 0.244, 23.456], [4.188, 3.747, 21.872], [2.792, 7.211, 18.638], [0.327, 8.899, 19.997], [6.907, 3.745, 22.064], [4.419, 7.347, 19.786], [5.435, 7.245, 23.449], [2.73, 10.459, 14.506], [5.436, 3.746, 23.457], [8.024, 1.997, 22.348], [5.548, 5.701, 19.611], [3.104, 5.334, 20.257], [1.658, 3.748, 22.065], [6.112, 3.628, 14.275], [3.034, 9.123, 20.23], [9.436, 7.247, 21.86], [6.908, 0.246, 22.061], [3.369, 10.415, 18.079], [5.806, 0.111, 17.818], [7.144, 1.973, 18.355], [0.183, 3.748, 23.454], [7.196, 9.048, 18.354], [2.772, 5.5, 22.349], [1.328, 5.5, 23.873], [9.44, 0.252, 21.864], [8.045, 8.567, 16.33], [4.186, 7.245, 21.865], [6.581, 1.994, 23.875], [4.526, 0.231, 19.803], [8.332, 2.008, 20.177], [2.065, 5.76, 16.559], [9.755, 0.276, 19.773], [5.382, 8.035, 17.601], [3.12, 1.939, 20.063], [0.738, 0.248, 18.274], [9.545, 6.615, 15.044], [0.183, 7.247, 23.446], [8.305, 9.016, 20.166], [1.655, 7.248, 22.054], [4.138, 8.996, 23.821], [8.022, 8.996, 22.341], [7.151, 5.261, 18.412], [8.366, 0.245, 18.278], [6.906, 7.247, 22.054], [1.33, 8.994, 23.871], [9.547, 7.264, 19.749], [9.387, 8.998, 23.816], [4.136, 5.5, 23.826], [0.302, 5.66, 19.787], [2.146, 7.563, 14.271], [1.167, 4.458, 14.37], [4.432, 6.232, 15.293], [1.516, 9.193, 14.38], [7.269, 2.224, 16.344], [1.464, 6.47, 11.67], [5.651, 9.0, 19.919], [8.429, 3.688, 18.254], [3.209, 3.786, 18.184], [10.092, 5.087, 14.197], [6.478, 7.147, 14.774], [2.124, 2.04, 16.457], [7.973, 7.141, 18.43], [0.655, 3.724, 18.236], [7.421, 3.719, 15.519], [2.958, 7.002, 15.72], [9.726, 5.317, 12.482], [7.103, 5.289, 16.301], [2.878, 8.597, 16.563], [4.51, 9.473, 16.978], [2.952, 3.684, 15.432], [9.695, 7.986, 16.187], [5.666, 1.865, 19.878]]}, "structure_after_r2SCAN": {"cell_angstrom": [10.5, 10.5, 29.0], "elements": "O O Si O O O O Si Si O O Si O O O Si O O Si Si Si O O Si O O O Si O O Si Si O O O O O Si Si O O O Si Si O O Si O O Si O O O O O O O O O Si O Si Si O O O O Si Si O O Si Hf O O O Hf Hf O O O Hf O Hf O Hf Hf O O Hf Hf O O O O Hf O O O O Hf Hf O Hf Hf O O O O O O O O O Hf Hf Hf Hf O O O O O Hf O O Hf O O O O Hf O O O Hf Hf O O O Hf O O O O O O Ge O O O O O Ge Pm O O O Ge Ge O O O Ge Pm Ge O", "tags": "10001011101011000110110111110011001110110101000100010101111001010000100011221212111121222222212221121212211211221112122212211111111212221122122111111111111111111111111", "positions_angstrom": [[9.411, 1.576, 11.104], [0.514, 7.755, 7.92], [7.578, 5.099, 5.958], [5.448, 2.96, 7.312], [10.46, 9.762, 10.463], [6.96, 9.418, 5.741], [7.19, 1.352, 12.761], [5.824, 1.97, 13.344], [2.594, 0.581, 9.34], [1.35, 4.02, 5.374], [9.085, 10.015, 12.708], [0.034, 3.964, 6.358], [1.218, 1.418, 9.568], [1.13, 9.18, 12.664], [3.249, 5.728, 5.604], [6.077, 6.374, 8.212], [7.47, 6.648, 5.384], [10.056, 6.06, 9.822], [10.264, 0.798, 9.946], [3.808, 7.034, 6.368], [5.418, 3.085, 10.81], [6.326, 4.31, 11.3], [5.039, 7.69, 5.539], [4.427, 9.886, 14.017], [4.07, 5.757, 11.241], [7.595, 10.308, 10.611], [6.165, 1.838, 10.13], [5.728, 5.848, 11.289], [6.71, 7.757, 7.645], [0.316, 5.029, 7.55], [6.382, 0.294, 9.66], [10.202, 9.114, 11.934], [4.504, 6.445, 7.742], [2.979, 3.756, 7.445], [5.305, 8.936, 15.05], [3.048, 0.155, 10.838], [9.037, 3.33, 14.342], [4.164, 3.02, 8.269], [10.387, 6.212, 11.412], [4.924, 0.925, 14.212], [4.05, 3.232, 5.121], [2.106, 6.148, 9.185], [5.555, 2.891, 5.706], [8.289, 0.62, 11.833], [9.461, 0.794, 8.552], [3.743, 1.508, 8.678], [9.966, 0.881, 7.022], [5.226, 9.703, 9.943], [0.534, 10.145, 6.71], [2.902, 4.169, 5.854], [2.411, 9.718, 8.449], [6.176, 6.399, 9.814], [6.595, 4.036, 5.194], [4.781, 2.477, 12.199], [0.008, 2.388, 6.746], [4.67, 9.382, 12.512], [6.288, 6.588, 12.587], [3.268, 8.064, 10.643], [9.681, 7.596, 11.892], [0.559, 6.25, 8.56], [9.084, 4.483, 5.792], [4.053, 9.4, 11.005], [1.488, 8.949, 7.364], [4.419, 3.706, 9.697], [8.576, 0.774, 6.212], [6.12, 1.372, 5.531], [6.996, 5.216, 7.493], [7.029, 0.372, 6.467], [2.769, 6.524, 10.64], [2.605, 8.134, 6.478], [6.599, 0.377, 8.091], [6.583, 7.89, 6.02], [2.162, 1.342, 18.127], [0.73, 1.301, 19.808], [6.984, 4.794, 23.677], [2.065, -0.454, 21.871], [4.86, 3.003, 19.521], [3.176, 8.293, 22.153], [0.336, 7.111, 17.55], [9.842, 3.045, 21.673], [8.687, 4.71, 20.035], [2.271, 4.649, 18.368], [0.316, 8.725, 15.331], [10.131, 3.021, 19.573], [4.542, 1.296, 23.642], [2.086, 8.332, 18.356], [0.589, -0.457, 23.259], [4.595, -0.453, 21.677], [9.79, 1.296, 23.633], [3.179, 1.296, 22.162], [8.426, 4.794, 22.15], [9.789, 4.799, 23.629], [6.985, 8.289, 23.678], [6.262, 2.981, 18.074], [1.733, 1.294, 23.686], [5.84, -0.46, 23.262], [4.592, 3.043, 21.678], [3.126, 6.516, 18.451], [0.7, 8.211, 19.827], [7.311, 3.042, 21.871], [4.76, 6.662, 19.592], [5.839, 6.541, 23.256], [2.898, 9.848, 14.477], [5.84, 3.042, 23.263], [8.428, 1.293, 22.155], [5.902, 5.035, 19.424], [3.473, 4.632, 20.066], [2.062, 3.044, 21.872], [6.145, 3.201, 14.34], [3.415, 8.438, 20.028], [9.839, 6.543, 21.666], [7.312, -0.458, 21.868], [3.696, 9.802, 17.895], [6.139, -0.543, 17.639], [7.513, 1.3, 18.142], [0.587, 3.044, 23.261], [7.531, 8.379, 18.17], [3.176, 4.796, 22.156], [1.732, 4.796, 23.68], [9.844, -0.452, 21.671], [8.255, 7.909, 16.163], [4.59, 6.541, 21.672], [6.984, 1.29, 23.682], [4.9, -0.433, 19.613], [8.718, 1.317, 19.977], [2.298, 5.096, 16.356], [10.122, -0.406, 19.571], [5.7, 7.402, 17.33], [3.504, 1.254, 19.869], [1.088, -0.442, 18.069], [9.781, 5.983, 14.944], [0.587, 6.543, 23.253], [8.674, 8.34, 19.976], [2.059, 6.544, 21.861], [4.542, 8.292, 23.628], [8.426, 8.293, 22.148], [7.521, 4.587, 18.27], [8.713, -0.442, 18.08], [7.31, 6.543, 21.86], [1.734, 8.291, 23.678], [9.913, 6.592, 19.552], [9.791, 8.294, 23.623], [4.54, 4.796, 23.633], [0.666, 4.987, 19.565], [2.228, 7.007, 14.144], [1.322, 3.859, 14.08], [4.594, 5.645, 15.075], [1.648, 8.66, 14.222], [7.578, 1.631, 16.134], [1.494, 6.323, 11.622], [6.005, 8.301, 19.706], [8.805, 3.01, 18.056], [3.59, 3.112, 17.963], [10.261, 4.537, 13.972], [6.627, 6.569, 14.798], [2.422, 1.46, 16.217], [8.309, 6.474, 18.268], [1.032, 3.03, 18.052], [7.64, 3.16, 15.36], [3.128, 6.407, 15.526], [9.829, 5.015, 12.328], [7.394, 4.72, 16.185], [3.172, 7.96, 16.415], [4.818, 8.865, 16.788], [3.101, 3.16, 15.166], [9.927, 7.372, 16.022], [6.057, 1.176, 19.692]]}, "notes_on_the_results": {"known_limit": "Where our DFT code holds a lanthanide's 4f shell in the core, it uses pslibrary's PAW files with an added f projector. That projector was set by agreement with VASP, so a repeat in VASP isn't wholly independent. "}, "run_times": ["melt and quench of 2 cells with the learned potential PET-MAD, 64 runs (167 atoms): 2,065 to 4,726 s each on 4 vCPUs (AMD EPYC, Intel Xeon).", "r²SCAN relaxation in our DFT code, 127 runs (167 atoms): 105 to 1,175 s each on 16 vCPUs (AMD EPYC, Intel Xeon).", "HSE06 single point in our DFT code, 4 runs (167 atoms): 451 to 855 s each on 16 vCPUs (AMD EPYC)."]}